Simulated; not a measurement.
{"material": "amorphous Si₂Ta₂O₉ on Si", "family": "amorphous insulators on silicon, germanium and other cubic channels", "design": {"channel": "Si", "host": "Ta", "guest": "Si", "share": 0.5, "nitrogen": 0}, "what": "one periodic stack of amorphous Si₂Ta₂O₉ and Si(001), with two interfaces", "formula": "Ta18O97Si106", "method": "A stack is periodic, with two abrupt interfaces on Si(001), and has no native oxide, interlayer, hydrogen or fixed charge. The insulator has just enough extra anions to take the electrons of the faces' cut bonds. The insulator was melted and quenched between the faces by the learned potential PET-MAD, with every mass set to 25 u, under restraints that keep the channel whole, its back bonds free of anions, the anions apart and the film unpolarised. Then r²SCAN relaxed it for up to about eight steps at one k-point, with the channel's inner planes held, and lined up the two sides by the potentials at their atoms. The insulator's edges are medians over 6 cells of the glass alone, which PET-MAD quenched and r²SCAN relaxed. They are from PBE0 with 1/ε∞ of exact exchange, in one snapshot of PET-MAD's zero-point and 300 K vibrations. The channel's edges are HSE06's at r²SCAN's lattice, with the valence edge raised as spin–orbit coupling raises r²SCAN's. The code is our DFT code, but for the channel's lattice and spin–orbit shift and the glass's ε∞, which are VASP's.", "check_against_measurements": {"summary": "This method failed its check, against internal photoemission from one group on 12 channels and photoemission from seven groups on silicon. Between channels, a change in the insulator's conduction edge over the channel's valence edge was 0.68 eV off (root mean square), where 0.5 was allowed and predicting no change gives 0.70. A change of insulator was 0.69 eV off for electrons, against 0.64, and 0.87 for holes, against 0.92. Without silica, both were about twice as far off as predicting no change. Against internal photoemission, the conduction edges of insulators other than silica lay 0.5 eV too low on silicon, on average, and 0.5 eV too high on germanium. Barriers for holes were 0.7 eV too high on average, and Al₂O₃'s and HfO₂'s on silicon 0.9 to 2.3 eV too high. Nine of the alloy channels weren't compared, SiGe among them. The channel's gap, which the barrier for electrons subtracts, is unchecked, as are the density, the permittivity and the bonds.", "properties": {}}, "caveats": ["The potential feels no long-range field, and it sets where the ions near the interface end up, and so the interface's dipole. Melting eight pairs again in r²SCAN moved their mean barriers by up to 0.7 eV, and the standard errors leave that out.", "A stack has a gap if r²SCAN gives it over 0.3 eV at its one k-point. The others are averaged in, and the mean is unsound if they are the majority.", "By our own rule, a cell is partly crystallised if its cations' strongest Bragg peak is over half a perfect crystal's. Glassy ones have 0.15 to 0.4 of it, and some lie between.", "The hybrid's gaps of these glasses can miss those of real films by about 2 eV either way. Silica's is 9.9 eV against a measured 8.9 (Afanas'ev and Stesmans, 2000)."], "against_photoemission": "This very pair wasn't compared. In the check's Si₀.₆Hf₀.₄O₂ on Si, the insulator's conduction edge over the channel's valence edge is 0.28 eV above one group's measured value, and the barrier for holes is 1.22 eV above one group's measured value. In the check's SiO₂ on Si, the insulator's conduction edge over the channel's valence edge is 0.11 eV below the median of 3 series of measurements (whose values span 0.2 eV), and the barrier for holes is 1.13 eV above the median of 5 series of measurements (whose values span 0.5 eV). In the check's Ta₂O₅ on Si, the barrier for holes is 0.53 eV above one group's measured value. This design may miss by another amount.", "this_stack": {"electron_barrier_ev": 1.139, "hole_barrier_ev": 4.501, "r2scan_gap_at_one_k_point_ev": 0.877}, "mean_of_all_stacks": {"electron_barrier_ev": 0.954, "hole_barrier_ev": 4.686, "percent_with_a_gap": 60.0}, "partly_crystallised": false, "strongest_bragg_peak_of_the_cations": 0.271, "mean_atom_of_the_channel_faces": {"bonds_to_insulator_anions": 2.062, "bonds_to_insulator_cations": 0.0, "bonds_along_the_face": 0.0, "share_with_under_four_bonds": 0.0}, "largest_force_left_ev_angstrom": 0.078, "quench_ps": 13.8, "structure_from_learned_potential": {"lattice_angstrom": [[10.88, 0.0, 0.0], [0.0, 10.88, 0.0], [0.0, 0.0, 32.13]], "sites_fractional": [["Si", 0.9851, 0.9884, 0.4137], ["Si", 0.2949, 0.2708, 0.4221], ["Si", 0.0058, 0.5124, 0.417], ["Si", 0.2324, 0.6956, 0.4317], ["Si", 0.5326, 0.0268, 0.4211], ["Si", 0.7388, 0.2345, 0.419], ["Si", 0.5059, 0.4799, 0.4394], ["Si", 0.7814, 0.7772, 0.4195], ["Si", 0.1338, 0.3699, 0.3827], ["Si", 0.3824, 0.1222, 0.3797], ["Si", 0.1387, 0.8632, 0.3859], ["Si", 0.3928, 0.6139, 0.3886], ["Si", 0.624, 0.38, 0.381], ["Si", 0.8738, 0.1267, 0.3747], ["Si", 0.6282, 0.8755, 0.3806], ["Si", 0.874, 0.6281, 0.3766], ["Si", 0.0066, 0.2532, 0.338], ["Si", 0.2505, 0.9963, 0.3406], ["Si", 0.0068, 0.7541, 0.3386], ["Si", 0.2568, 0.5023, 0.341], ["Si", 0.5036, 0.2528, 0.3381], ["Si", 0.7477, 0.9989, 0.3362], ["Si", 0.4984, 0.7471, 0.3413], ["Si", 0.7468, 0.4998, 0.3379], ["Si", 0.125, 0.125, 0.2963], ["Si", 0.375, 0.375, 0.2963], ["Si", 0.125, 0.625, 0.2963], ["Si", 0.375, 0.875, 0.2963], ["Si", 0.625, 0.125, 0.2963], ["Si", 0.875, 0.375, 0.2963], ["Si", 0.625, 0.625, 0.2963], ["Si", 0.875, 0.875, 0.2963], ["Si", 0.0, 0.0, 0.254], ["Si", 0.25, 0.25, 0.254], ["Si", 0.0, 0.5, 0.254], ["Si", 0.25, 0.75, 0.254], ["Si", 0.5, 0.0, 0.254], ["Si", 0.75, 0.25, 0.254], ["Si", 0.5, 0.5, 0.254], ["Si", 0.75, 0.75, 0.254], ["Si", 0.125, 0.375, 0.2116], ["Si", 0.375, 0.125, 0.2116], ["Si", 0.125, 0.875, 0.2116], ["Si", 0.375, 0.625, 0.2116], ["Si", 0.625, 0.375, 0.2116], ["Si", 0.875, 0.125, 0.2116], ["Si", 0.625, 0.875, 0.2116], ["Si", 0.875, 0.625, 0.2116], ["Si", 0.0, 0.25, 0.1693], ["Si", 0.25, 0.0, 0.1693], ["Si", 0.0, 0.75, 0.1693], ["Si", 0.25, 0.5, 0.1693], ["Si", 0.5, 0.25, 0.1693], ["Si", 0.75, 0.0, 0.1693], ["Si", 0.5, 0.75, 0.1693], ["Si", 0.75, 0.5, 0.1693], ["Si", 0.125, 0.125, 0.127], ["Si", 0.375, 0.375, 0.127], ["Si", 0.125, 0.625, 0.127], ["Si", 0.375, 0.875, 0.127], ["Si", 0.625, 0.125, 0.127], ["Si", 0.875, 0.375, 0.127], ["Si", 0.625, 0.625, 0.127], ["Si", 0.875, 0.875, 0.127], ["Si", 0.9886, 0.0083, 0.0827], ["Si", 0.2432, 0.2626, 0.0838], ["Si", 0.9942, 0.5029, 0.0832], ["Si", 0.2443, 0.7572, 0.087], ["Si", 0.4956, 0.0055, 0.0848], ["Si", 0.7451, 0.2562, 0.0814], ["Si", 0.4973, 0.497, 0.0862], ["Si", 0.7428, 0.7617, 0.0842], ["Si", 0.121, 0.3881, 0.0375], ["Si", 0.3743, 0.1387, 0.0446], ["Si", 0.1227, 0.8825, 0.0444], ["Si", 0.365, 0.622, 0.0496], ["Si", 0.6155, 0.3835, 0.0388], ["Si", 0.8637, 0.134, 0.035], ["Si", 0.6185, 0.8887, 0.0398], ["Si", 0.8642, 0.6331, 0.0433], ["Si", 0.0149, 0.2443, 0.995], ["Si", 0.2245, 0.0377, 0.0065], ["Si", 0.0103, 0.7418, 0.0047], ["Si", 0.2253, 0.5473, 0.9989], ["Si", 0.5043, 0.2418, 0.9967], ["Si", 0.7112, 0.033, 0.9909], ["Si", 0.4905, 0.7402, 0.0095], ["Si", 0.7073, 0.5469, 0.001], ["O", 0.9393, 0.8159, 0.9668], ["Si", 0.2102, 0.2714, 0.5127], ["O", 0.9367, 0.8388, 0.8663], ["O", 0.0669, 0.8629, 0.6927], ["O", 0.5956, 0.1461, 0.525], ["O", 0.113, 0.1317, 0.9968], ["O", 0.1474, 0.2867, 0.7011], ["Si", 0.5426, 0.5917, 0.7744], ["Ta", 0.1351, 0.8871, 0.6331], ["O", 0.0674, 0.6502, 0.8445], ["Si", 0.6428, 0.9091, 0.9124], ["Si", 0.7735, 0.2257, 0.8338], ["O", 0.9676, 0.7876, 0.7834], ["O", 0.6533, 0.5004, 0.4611], ["O", 0.8731, 0.7773, 0.5436], ["Ta", 0.8197, 0.5205, 0.6806], ["Ta", 0.666, 0.5942, 0.91], ["O", 0.8816, 0.8923, 0.4387], ["O", 0.5869, 0.9533, 0.7737], ["O", 0.6873, 0.7686, 0.904], ["Ta", 0.9403, 0.8205, 0.7271], ["O", 0.4246, 0.5626, 0.6383], ["Si", 0.095, 0.3681, 0.6624], ["O", 0.0666, 0.2196, 0.5159], ["O", 0.82, 0.947, 0.7229], ["O", 0.6433, 0.1234, 0.4311], ["Si", 0.0319, 0.7875, 0.8306], ["O", 0.4917, 0.9863, 0.4682], ["O", 0.2829, 0.0105, 0.9615], ["O", 0.3423, 0.9096, 0.7835], ["O", 0.3731, 0.7865, 0.9828], ["O", 0.792, 0.1137, 0.7977], ["O", 0.0146, 0.7818, 0.6078], ["O", 0.8161, 0.1622, 0.5689], ["O", 0.7938, 0.2852, 0.4629], ["O", 0.2562, 0.6622, 0.4817], ["Si", 0.3593, 0.5761, 0.9126], ["O", 0.6436, 0.1695, 0.7198], ["Ta", 0.8114, 0.8748, 0.5043], ["O", 0.2978, 0.5266, 0.9552], ["O", 0.6374, 0.2055, 0.8525], ["O", 0.7573, 0.3439, 0.804], ["Si", 0.0501, 0.5058, 0.8318], ["Si", 0.3982, 0.0078, 0.6839], ["O", 0.3393, 0.3205, 0.7777], ["O", 0.4116, 0.3606, 0.4309], ["Si", 0.3684, 0.251, 0.9133], ["O", 0.3265, 0.9487, 0.8756], ["O", 0.5081, 0.7327, 0.7678], ["O", 0.6094, 0.2335, 0.601], ["Si", 0.5363, 0.0128, 0.5156], ["O", 0.154, 0.8393, 0.9213], ["O", 0.2091, 0.4403, 0.6414], ["O", 0.4776, 0.3265, 0.6714], ["O", 0.2213, 0.25, 0.9181], ["O", 0.9855, 0.4559, 0.6764], ["O", 0.0442, 0.0813, 0.4478], ["O", 0.7561, 0.515, 0.9539], ["Ta", 0.2563, 0.2186, 0.7417], ["Ta", 0.0003, 0.8965, 0.918], ["O", 0.8671, 0.5437, 0.5341], ["O", 0.8104, 0.4559, 0.7347], ["Ta", 0.6031, 0.2145, 0.6597], ["O", 0.4574, 0.1339, 0.9043], ["O", 0.6929, 0.3942, 0.6634], ["O", 0.9289, 0.5123, 0.8022], ["O", 0.1008, 0.5672, 0.5816], ["Si", 0.4634, 0.8712, 0.7603], ["O", 0.2709, 0.9697, 0.6631], ["O", 0.614, 0.9794, 0.8689], ["O", 0.503, 0.5314, 0.9093], ["Si", 0.6803, 0.2243, 0.5571], ["O", 0.0131, 0.0627, 0.9151], ["O", 0.7446, 0.9769, 0.9435], ["O", 0.4136, 0.9864, 0.5427], ["O", 0.1061, 0.6199, 0.4254], ["Si", 0.3153, 0.5462, 0.5082], ["O", 0.5972, 0.6488, 0.9865], ["Ta", 0.9445, 0.6384, 0.5791], ["O", 0.4304, 0.3005, 0.957], ["Si", 0.53, 0.1042, 0.8612], ["Si", 0.2733, 0.0365, 0.548], ["O", 0.1815, 0.1035, 0.7721], ["Ta", 0.33, 0.4313, 0.8277], ["Ta", 0.9119, 0.155, 0.6183], ["O", 0.7071, 0.3555, 0.5366], ["O", 0.5164, 0.9091, 0.9376], ["O", 0.7375, 0.5333, 0.8664], ["O", 0.1551, 0.1427, 0.8508], ["O", 0.2811, 0.1888, 0.5483], ["O", 0.255, 0.2205, 0.4678], ["O", 0.7889, 0.162, 0.656], ["O", 0.1386, 0.8871, 0.8269], ["O", 0.456, 0.8951, 0.7101], ["O", 0.4428, 0.5184, 0.4852], ["Ta", 0.7874, 0.4433, 0.4922], ["O", 0.4584, 0.5324, 0.8107], ["O", 0.4268, 0.0997, 0.8246], ["Ta", 0.7098, 0.0503, 0.7529], ["O", 0.6108, 0.1429, 0.9823], ["O", 0.1115, 0.6416, 0.9878], ["O", 0.2349, 0.7343, 0.631], ["O", 0.6572, 0.9238, 0.5245], ["O", 0.2782, 0.5283, 0.8738], ["O", 0.3738, 0.125, 0.715], ["Ta", 0.5386, 0.4978, 0.6759], ["Ta", 0.3447, 0.8768, 0.9294], ["O", 0.3914, 0.324, 0.8685], ["O", 0.7457, 0.7474, 0.4683], ["O", 0.6647, 0.616, 0.6767], ["O", 0.2094, 0.9671, 0.5864], ["O", 0.2298, 0.4192, 0.5129], ["O", 0.0303, 0.278, 0.627], ["O", 0.3672, 0.72, 0.9046], ["O", 0.4992, 0.5183, 0.732], ["O", 0.1773, 0.0041, 0.51], ["O", 0.171, 0.4687, 0.8039], ["O", 0.8825, 0.6821, 0.7038], ["O", 0.8525, 0.5766, 0.6215], ["O", 0.0493, 0.3999, 0.8675], ["O", 0.9977, 0.0146, 0.6277], ["Si", 0.7958, 0.4739, 0.7851], ["O", 0.6861, 0.5771, 0.7851], ["Ta", 0.2642, 0.5802, 0.61], ["O", 0.9268, 0.0076, 0.512], ["Ta", 0.2612, 0.0166, 0.8269], ["Ta", 0.0551, 0.2345, 0.8919], ["O", 0.5067, 0.0673, 0.6546], ["O", 0.8903, 0.218, 0.8634], ["Si", 0.0523, 0.0787, 0.4978], ["O", 0.9912, 0.2837, 0.947], ["O", 0.3367, 0.5881, 0.5563], ["O", 0.9312, 0.4783, 0.4587]]}, "structure_after_r2scan": {"lattice_angstrom": [[10.88, 0.0, 0.0], [0.0, 10.88, 0.0], [0.0, 0.0, 32.13]], "sites_fractional": [["Si", 0.9887, 0.9832, 0.4136], ["Si", 0.2923, 0.2676, 0.4201], ["Si", 0.0094, 0.5113, 0.4166], ["Si", 0.2338, 0.6908, 0.4312], ["Si", 0.5336, 0.0242, 0.4205], ["Si", 0.7431, 0.2264, 0.4189], ["Si", 0.5086, 0.4748, 0.4353], ["Si", 0.7856, 0.7728, 0.4197], ["Si", 0.1335, 0.3686, 0.3821], ["Si", 0.3829, 0.1188, 0.3792], ["Si", 0.1413, 0.8596, 0.386], ["Si", 0.3929, 0.6133, 0.3883], ["Si", 0.6291, 0.3736, 0.3822], ["Si", 0.8775, 0.1214, 0.375], ["Si", 0.6299, 0.8712, 0.3815], ["Si", 0.8768, 0.6254, 0.3764], ["Si", 0.0054, 0.2525, 0.3378], ["Si", 0.25, 0.9949, 0.34], ["Si", 0.0072, 0.7536, 0.3383], ["Si", 0.2566, 0.5018, 0.3406], ["Si", 0.504, 0.2517, 0.3381], ["Si", 0.7471, 0.9973, 0.3364], ["Si", 0.4979, 0.7466, 0.3409], ["Si", 0.7465, 0.4984, 0.338], ["Si", 0.125, 0.125, 0.2963], ["Si", 0.375, 0.375, 0.2963], ["Si", 0.125, 0.625, 0.2963], ["Si", 0.375, 0.875, 0.2963], ["Si", 0.625, 0.125, 0.2963], ["Si", 0.875, 0.375, 0.2963], ["Si", 0.625, 0.625, 0.2963], ["Si", 0.875, 0.875, 0.2963], ["Si", 0.0, 0.0, 0.254], ["Si", 0.25, 0.25, 0.254], ["Si", 0.0, 0.5, 0.254], ["Si", 0.25, 0.75, 0.254], ["Si", 0.5, 0.0, 0.254], ["Si", 0.75, 0.25, 0.254], ["Si", 0.5, 0.5, 0.254], ["Si", 0.75, 0.75, 0.254], ["Si", 0.125, 0.375, 0.2116], ["Si", 0.375, 0.125, 0.2116], ["Si", 0.125, 0.875, 0.2116], ["Si", 0.375, 0.625, 0.2116], ["Si", 0.625, 0.375, 0.2116], ["Si", 0.875, 0.125, 0.2116], ["Si", 0.625, 0.875, 0.2116], ["Si", 0.875, 0.625, 0.2116], ["Si", 0.0, 0.25, 0.1693], ["Si", 0.25, 0.0, 0.1693], ["Si", 0.0, 0.75, 0.1693], ["Si", 0.25, 0.5, 0.1693], ["Si", 0.5, 0.25, 0.1693], ["Si", 0.75, 0.0, 0.1693], ["Si", 0.5, 0.75, 0.1693], ["Si", 0.75, 0.5, 0.1693], ["Si", 0.125, 0.125, 0.127], ["Si", 0.375, 0.375, 0.127], ["Si", 0.125, 0.625, 0.127], ["Si", 0.375, 0.875, 0.127], ["Si", 0.625, 0.125, 0.127], ["Si", 0.875, 0.375, 0.127], ["Si", 0.625, 0.625, 0.127], ["Si", 0.875, 0.875, 0.127], ["Si", 0.9923, 0.0047, 0.0829], ["Si", 0.2446, 0.2603, 0.0841], ["Si", 0.9965, 0.5005, 0.0834], ["Si", 0.2473, 0.7531, 0.0871], ["Si", 0.4977, 0.0031, 0.0853], ["Si", 0.7482, 0.2521, 0.0818], ["Si", 0.4998, 0.4937, 0.0866], ["Si", 0.7449, 0.7588, 0.0846], ["Si", 0.122, 0.383, 0.0373], ["Si", 0.3758, 0.135, 0.0454], ["Si", 0.1256, 0.8775, 0.0444], ["Si", 0.3658, 0.6153, 0.0499], ["Si", 0.6185, 0.3786, 0.0395], ["Si", 0.8668, 0.1275, 0.0354], ["Si", 0.6186, 0.8829, 0.0405], ["Si", 0.867, 0.6304, 0.0436], ["Si", 0.0191, 0.2351, 0.9958], ["Si", 0.2297, 0.031, 0.0072], ["Si", 0.014, 0.7365, 0.005], ["Si", 0.2275, 0.5398, 0.9993], ["Si", 0.508, 0.2354, 0.9984], ["Si", 0.7126, 0.0255, 0.9934], ["Si", 0.4932, 0.7324, 0.0106], ["Si", 0.7114, 0.541, 0.0024], ["O", 0.9434, 0.8064, 0.9659], ["Si", 0.2154, 0.2663, 0.511], ["O", 0.9471, 0.8226, 0.8644], ["O", 0.0815, 0.8471, 0.6902], ["O", 0.5981, 0.1445, 0.5242], ["O", 0.1184, 0.1237, 0.9962], ["O", 0.163, 0.2723, 0.6985], ["Si", 0.5508, 0.5779, 0.7743], ["Ta", 0.146, 0.8779, 0.6305], ["O", 0.0806, 0.6355, 0.8434], ["Si", 0.6496, 0.8978, 0.914], ["Si", 0.7814, 0.2148, 0.8343], ["O", 0.989, 0.7719, 0.7813], ["O", 0.6609, 0.4974, 0.4602], ["O", 0.8674, 0.7676, 0.5461], ["Ta", 0.8301, 0.5065, 0.6797], ["Ta", 0.6725, 0.584, 0.9109], ["O", 0.8836, 0.8895, 0.4391], ["O", 0.5978, 0.9401, 0.7722], ["O", 0.6982, 0.7587, 0.9055], ["Ta", 0.9571, 0.8042, 0.7254], ["O", 0.4346, 0.5457, 0.6372], ["Si", 0.1062, 0.3528, 0.6602], ["O", 0.0729, 0.2112, 0.5167], ["O", 0.838, 0.9316, 0.7249], ["O", 0.6428, 0.121, 0.432], ["Si", 0.0454, 0.7733, 0.8296], ["O", 0.489, 0.9861, 0.4678], ["O", 0.2909, 0.0006, 0.9626], ["O", 0.3537, 0.9001, 0.7825], ["O", 0.3772, 0.7756, 0.9825], ["O", 0.7982, 0.101, 0.7989], ["O", 0.0307, 0.7743, 0.6041], ["O", 0.8207, 0.1559, 0.5665], ["O", 0.7954, 0.2751, 0.4639], ["O", 0.2669, 0.659, 0.4813], ["Si", 0.363, 0.565, 0.9127], ["O", 0.6647, 0.1528, 0.7183], ["Ta", 0.8172, 0.8667, 0.5047], ["O", 0.2977, 0.5164, 0.9549], ["O", 0.6473, 0.1955, 0.8546], ["O", 0.7637, 0.3314, 0.8039], ["Si", 0.0609, 0.4908, 0.8315], ["Si", 0.4122, 0.9912, 0.6831], ["O", 0.3534, 0.3069, 0.7765], ["O", 0.4019, 0.3631, 0.4293], ["Si", 0.3766, 0.2386, 0.9142], ["O", 0.3344, 0.9389, 0.8756], ["O", 0.5159, 0.7196, 0.7696], ["O", 0.6167, 0.2243, 0.6005], ["Si", 0.5411, 0.0104, 0.5141], ["O", 0.1585, 0.8317, 0.922], ["O", 0.2163, 0.4333, 0.6407], ["O", 0.492, 0.3099, 0.6737], ["O", 0.2291, 0.2364, 0.9186], ["O", 0.9916, 0.4336, 0.6754], ["O", 0.0457, 0.076, 0.4483], ["O", 0.7613, 0.5075, 0.9554], ["Ta", 0.2718, 0.2057, 0.7398], ["Ta", 0.0042, 0.8843, 0.9169], ["O", 0.8806, 0.5307, 0.5342], ["O", 0.8203, 0.4441, 0.7345], ["Ta", 0.6175, 0.2001, 0.6588], ["O", 0.4663, 0.1219, 0.9055], ["O", 0.7041, 0.3811, 0.6628], ["O", 0.9375, 0.4965, 0.803], ["O", 0.1107, 0.5603, 0.5807], ["Si", 0.4742, 0.8577, 0.7594], ["O", 0.2852, 0.9565, 0.6618], ["O", 0.6243, 0.9687, 0.8703], ["O", 0.5078, 0.5244, 0.911], ["Si", 0.6857, 0.2207, 0.5556], ["O", 0.0171, 0.0509, 0.9142], ["O", 0.7464, 0.9682, 0.946], ["O", 0.4227, 0.9824, 0.5433], ["O", 0.1023, 0.6206, 0.4308], ["Si", 0.3248, 0.5392, 0.5057], ["O", 0.6011, 0.6418, 0.988], ["Ta", 0.9512, 0.6276, 0.577], ["O", 0.4364, 0.2915, 0.9575], ["Si", 0.5403, 0.0931, 0.8626], ["Si", 0.2826, 0.0338, 0.5466], ["O", 0.1948, 0.0963, 0.7719], ["Ta", 0.3396, 0.4147, 0.8275], ["Ta", 0.9231, 0.1434, 0.6144], ["O", 0.7107, 0.3546, 0.5374], ["O", 0.5207, 0.8946, 0.9373], ["O", 0.7433, 0.5201, 0.8677], ["O", 0.1657, 0.1297, 0.8511], ["O", 0.2895, 0.186, 0.5467], ["O", 0.256, 0.2144, 0.4661], ["O", 0.8026, 0.154, 0.6529], ["O", 0.1509, 0.8748, 0.8269], ["O", 0.4676, 0.8756, 0.709], ["O", 0.4525, 0.5099, 0.4834], ["Ta", 0.7903, 0.4349, 0.4901], ["O", 0.4683, 0.5168, 0.8107], ["O", 0.4386, 0.0882, 0.8255], ["Ta", 0.7246, 0.0349, 0.753], ["O", 0.6127, 0.1351, 0.984], ["O", 0.1155, 0.6363, 0.9882], ["O", 0.2487, 0.7252, 0.6282], ["O", 0.6625, 0.9224, 0.5222], ["O", 0.2881, 0.5134, 0.8728], ["O", 0.3889, 0.1048, 0.7157], ["Ta", 0.5474, 0.4842, 0.6752], ["Ta", 0.3481, 0.8659, 0.9299], ["O", 0.4007, 0.3104, 0.8691], ["O", 0.7548, 0.739, 0.4689], ["O", 0.6742, 0.6013, 0.6762], ["O", 0.2186, 0.9672, 0.5858], ["O", 0.2356, 0.4143, 0.5111], ["O", 0.0441, 0.2631, 0.6244], ["O", 0.3639, 0.7089, 0.9044], ["O", 0.5075, 0.5082, 0.7313], ["O", 0.1871, 0.9982, 0.5091], ["O", 0.1802, 0.45, 0.8034], ["O", 0.8932, 0.6658, 0.7034], ["O", 0.8649, 0.5697, 0.6217], ["O", 0.0598, 0.3882, 0.8682], ["O", 0.0061, 0.0033, 0.6272], ["Si", 0.8047, 0.4606, 0.7849], ["O", 0.6945, 0.5633, 0.7852], ["Ta", 0.2735, 0.57, 0.6075], ["O", 0.94, 0.9936, 0.514], ["Ta", 0.2723, 0.0059, 0.8266], ["Ta", 0.063, 0.2222, 0.8927], ["O", 0.5229, 0.0518, 0.6546], ["O", 0.8996, 0.2087, 0.8632], ["Si", 0.0597, 0.0703, 0.4978], ["O", 0.9982, 0.2725, 0.947], ["O", 0.3476, 0.5772, 0.5545], ["O", 0.9337, 0.4696, 0.4575]]}, "definitions": "The barrier for holes is the channel's valence edge less the insulator's, and that for electrons is the insulator's conduction edge less the channel's. By our own rule, the glass's valence edge passes over one filled level for every 20 anions, which in oxides usually puts it 0.2 to 0.7 eV under the highest, and with nitrogen can put it further. Its conduction edge passes over up to as many empty levels that are spread over fewer than ten atoms.", "run_times": ["r²SCAN and HSE06 on the channel's crystal in our DFT code (8 atoms): 26 s on 16 vCPUs (Intel Xeon).", "melt, quench and vibrations of the glass with PET-MAD, 6 runs (104 atoms): 1,718 to 2,191 s each on 4 vCPUs (AMD EPYC).", "r²SCAN relaxation of the glass in our DFT code, 6 runs (104 atoms): 182 to 539 s each on 16 vCPUs (AMD EPYC, Intel Xeon).", "levels of the glass in our DFT code, once with HSE06 and twice with dielectric-dependent PBE0, 6 runs (104 atoms): 229 to 577 s each on 16 vCPUs (AMD EPYC, Intel Xeon).", "melt and quench of the insulator on the channel with PET-MAD, 10 runs (221 atoms): 618 to 1,160 s each on 16 vCPUs (AMD EPYC, Intel Xeon).", "r²SCAN relaxation of the stack in our DFT code, 10 runs (221 atoms): 90 to 298 s each on 16 vCPUs (AMD EPYC, Intel Xeon)."]}